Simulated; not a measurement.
{"formula": "LiCeBi2", "space_group": "P4/nmm", "property": "plasma frequency and Fermi velocity", "method": {"name": "r²SCAN+rVV10", "program": "The DFT code and BoltzTraP2 26.3.1", "known_error": "In our tests on 28 metals, its plasma frequencies missed the measured ones by 13% in the median and were mostly too high, most of all in the magnets Fe and FeSn, at 1.7 and 2.6 times the measured."}, "notes": ["The sums over the Fermi surface are at 300 K, without spin–orbit coupling, averaged over magnetic domains. The plasma frequency is Drude's, unscreened. All electrons are taken to have one mean free path λ, which isn't calculated. Correlations that make electrons heavier are left out.", "These are the figures of the magnetic order that is given, and can change much with that order.", "Where Ce's 4f states lie at the Fermi level, their correlation can make the real velocity and plasma frequency far lower.", "The remaining notes are on the crystal's structure and ground state.", "r²SCAN leaves the 4f electron of trivalent Ce at the Fermi level, which can make an insulator a metal. A partly filled 4f shell has several states in r²SCAN, and a calculation can end in one that is up to 0.1 eV per atom above the lowest.", "r²SCAN+rVV10 can give a metal moments that are too large, or that the real one lacks, and can choose the wrong order."], "caution": "Some of these results are doubtful; see the notes after them.", "values": {"plasma_frequency_eV": 3.33, "rms_fermi_velocity_1e5_m_per_s": 4.65, "resistivity_times_mean_free_path_1e-16_ohm_m2": 28.4, "lowest_plasma_frequency_eV": 1.32, "highest_plasma_frequency_eV": 3.97, "resistivity_times_mean_free_path_along_best_axis_1e-16_ohm_m2": 21.8, "resistivity_times_mean_free_path_along_worst_axis_1e-16_ohm_m2": 70.8}, "structure": {"origin_choice": 2, "cell": {"a": 4.495, "c": 10.848}, "sites": [["Li", "2a", 0.75, 0.25, 0], ["Ce", "2c", 0.25, 0.25, 0.2585], ["Bi", "2b", 0.75, 0.25, 0.5], ["Bi", "2c", 0.25, 0.25, 0.8376]], "relaxed_in": "r²SCAN+rVV10", "starting_structure": "a calculated one from the Open Quantum Materials Database"}, "ground_state": {"method": "r²SCAN+rVV10", "program": "dft", "energy_above_hull_meV_per_atom": 0, "magnetic_order": "antiferromagnetic", "kind_of_order_is_decided_in_this_method": false}, "notes_on_the_results": {"notes": ["The plasma frequency is 3.97 eV in the ab plane and 1.32 along c, with a root mean square of 3.33. On their own k-mesh, these sums have 0.54 states per eV and atom at the Fermi level.", "The resistivity times λ is 21.8 × 10⁻¹⁶ Ω m² in the ab plane and 70.8 along c, with a harmonic mean of 28.4.", "A check of the slopes at some points suggests that the interpolation makes the plasma frequency about 4% too low.", "The remaining notes are on the crystal's structure and ground state.", "The magnetic order is undecided, since the states that were compared may fill their orbitals differently.", "Spin–orbit coupling takes the ground state's density of states at the Fermi level from 0.46 to 0.24 per eV per atom."]}, "run_times": {"this_property": ["r²SCAN+rVV10 single point with band energies, 37 runs (16 atoms, 192 k-points, spin-polarised): from 93 s (bands at 42 k-points) to 35 min (bands at 724 k-points) on 16 vCPUs, summing to 7.2 h.", "BoltzTraP2, band interpolation and Boltzmann transport, 5 runs (16 atoms, 18 bands): from 5 s (42 irreducible k-points) to 19 s (1,507 irreducible k-points) on 4 vCPUs, summing to 52 s.", "BoltzTraP2, band interpolation and Boltzmann transport, 2 runs (16 atoms, 18 bands): 81 s (4,050 irreducible k-points) and 9.2 min (11,584 irreducible k-points) on 32 vCPUs (AMD EPYC).", "Together these used 120 vCPU-hours."]}}